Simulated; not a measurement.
{"material": "amorphous Ca₀.₉Al₀.₁O₁.₀₅ on GaAs", "family": "amorphous insulators on silicon, germanium and other cubic channels", "design": {"channel": "GaAs", "host": "Ca", "guest": "Al", "share": 0.1, "nitrogen": 0}, "what": "one cell of amorphous Ca₀.₉Al₀.₁O₁.₀₅", "formula": "Al6Ca49O58", "method": "Quenched from the melt with the learned potential PET-MAD, which also gave the vibrations, and relaxed with its cell in r²SCAN (our DFT code). The gap with vibrations is from one snapshot, so its difference from the gap at rest is noisy. A gap is at Γ. It passes over one filled level for every 20 anions, and up to as many empty ones that are spread over fewer than ten atoms. Our DFT code is version 0.2.0, and VASP is version 6.6.1, in our patched build r10. PET-MAD gives forces in two ways, as the gradient of its energy and by a quicker direct prediction, which needn't agree with it. This cell was quenched with the gradient, and the glasses in the method's own check against measurements with the direct forces. The optical permittivity is from r²SCAN in VASP.", "check_against_measurements": {"summary": "This method failed its check, against internal photoemission from one group on 12 channels and photoemission from seven groups on silicon. Between channels, a change in the insulator's conduction edge over the channel's valence edge was 0.68 eV off (root mean square), where 0.5 was allowed and predicting no change gives 0.70. A change of insulator was 0.69 eV off for electrons, against 0.64, and 0.87 for holes, against 0.92. Without silica, both were about twice as far off as predicting no change. Against internal photoemission, the conduction edges of insulators other than silica lay 0.5 eV too low on silicon, on average, and 0.5 eV too high on germanium. Barriers for holes were 0.7 eV too high on average, and Al₂O₃'s and HfO₂'s on silicon 0.9 to 2.3 eV too high. Nine of the alloy channels weren't compared, SiGe among them. The channel's gap, which the barrier for electrons subtracts, is unchecked, as are the density, the permittivity and the bonds.", "properties": {}}, "caveats": ["By our own rule, a cell is partly crystallised if its cations' strongest Bragg peak is over half a perfect crystal's. Glassy ones have 0.15 to 0.4 of it, and some lie between.", "The hybrid's gaps of these glasses can miss those of real films by about 2 eV either way. Silica's is 9.9 eV against a measured 8.9 (Afanas'ev and Stesmans, 2000)."], "quench_ps": 13.8, "partly_crystallised": false, "density_g_cm3": 2.976, "optical_permittivity_zz": 3.257, "gap_ev": {"r2scan": 3.462, "hse06": 4.378, "dielectric_dependent_pbe0": 5.6, "dielectric_dependent_pbe0_with_vibrations": 5.554}, "cations": {"Al": {"anions_around": 4.0, "median_bond_angstrom": 1.773}, "Ca": {"anions_around": 5.184, "median_bond_angstrom": 2.348}}, "largest_force_left_ev_angstrom": 0.034, "structure_from_learned_potential": {"lattice_angstrom": [[12.073, 0.0, 0.0], [0.0, 12.073, 0.0], [0.0, 0.0, 12.073]], "sites_fractional": [["Al", 0.9553, 0.2928, 0.7603], ["Ca", 0.7641, 0.5919, 0.5469], ["O", 0.0062, 0.1095, 0.1636], ["O", 0.0026, 0.5389, 0.2292], ["O", 0.5193, 0.9707, 0.572], ["Ca", 0.1821, 0.8779, 0.8552], ["Al", 0.1766, 0.371, 0.6125], ["O", 0.1326, 0.372, 0.4716], ["O", 0.7621, 0.7719, 0.184], ["O", 0.6, 0.9539, 0.8776], ["O", 0.8884, 0.6453, 0.9686], ["Ca", 0.7246, 0.8874, 0.3203], ["Ca", 0.2181, 0.1073, 0.1262], ["O", 0.7445, 0.5179, 0.1664], ["O", 0.9327, 0.53, 0.4863], ["O", 0.071, 0.7718, 0.0433], ["Ca", 0.7144, 0.6527, 0.0414], ["Ca", 0.4981, 0.1145, 0.926], ["O", 0.268, 0.9589, 0.4818], ["Al", 0.3508, 0.593, 0.2295], ["O", 0.554, 0.7361, 0.0154], ["O", 0.3182, 0.5426, 0.0956], ["Ca", 0.8348, 0.5563, 0.8084], ["Ca", 0.1138, 0.5583, 0.4026], ["Ca", 0.2336, 0.1601, 0.8195], ["Ca", 0.5909, 0.4172, 0.2149], ["O", 0.5237, 0.3975, 0.0482], ["O", 0.7925, 0.0472, 0.3643], ["O", 0.0408, 0.8431, 0.2856], ["O", 0.6668, 0.5401, 0.8943], ["O", 0.9883, 0.9746, 0.5238], ["Ca", 0.9809, 0.0143, 0.3268], ["Ca", 0.6152, 0.3366, 0.4645], ["O", 0.2452, 0.4875, 0.6645], ["O", 0.2843, 0.5026, 0.3278], ["O", 0.8551, 0.3731, 0.8288], ["Ca", 0.2925, 0.3175, 0.3736], ["Ca", 0.1541, 0.4595, 0.8594], ["Ca", 0.0005, 0.2292, 0.0133], ["Ca", 0.5771, 0.0734, 0.4267], ["O", 0.2131, 0.2949, 0.1964], ["O", 0.4131, 0.1082, 0.7539], ["O", 0.0829, 0.6308, 0.8327], ["Ca", 0.7165, 0.3059, 0.7081], ["Al", 0.0078, 0.7189, 0.9198], ["O", 0.9874, 0.8492, 0.849], ["O", 0.1569, 0.0195, 0.9754], ["Al", 0.2758, 0.0539, 0.3708], ["Ca", 0.6487, 0.9032, 0.0645], ["Ca", 0.4409, 0.5409, 0.4468], ["Ca", 0.1237, 0.844, 0.4587], ["O", 0.44, 0.3674, 0.5257], ["Ca", 0.6792, 0.3613, 0.9606], ["O", 0.292, 0.9808, 0.2474], ["O", 0.4569, 0.5688, 0.7891], ["Ca", 0.9458, 0.716, 0.1802], ["Ca", 0.3955, 0.4022, 0.7311], ["Ca", 0.4018, 0.8402, 0.3695], ["O", 0.0635, 0.4009, 0.0111], ["Ca", 0.7679, 0.187, 0.2304], ["O", 0.3876, 0.1446, 0.3956], ["O", 0.6424, 0.2137, 0.8457], ["O", 0.6666, 0.4863, 0.6723], ["Ca", 0.4159, 0.1895, 0.5831], ["Ca", 0.9805, 0.0123, 0.7552], ["O", 0.644, 0.1868, 0.573], ["O", 0.3009, 0.7244, 0.2645], ["O", 0.8716, 0.6836, 0.6773], ["O", 0.0144, 0.1839, 0.8342], ["O", 0.6362, 0.0872, 0.0963], ["O", 0.818, 0.9482, 0.9794], ["O", 0.7939, 0.9664, 0.6824], ["O", 0.8245, 0.2788, 0.0619], ["O", 0.8877, 0.2329, 0.6442], ["Ca", 0.9005, 0.4637, 0.0615], ["Ca", 0.6562, 0.6528, 0.2961], ["O", 0.4346, 0.71, 0.5153], ["Ca", 0.6107, 0.0527, 0.7152], ["Ca", 0.8657, 0.8331, 0.5713], ["Ca", 0.7791, 0.8462, 0.8257], ["O", 0.2398, 0.242, 0.633], ["O", 0.7263, 0.7603, 0.4587], ["Ca", 0.8201, 0.0965, 0.5407], ["Ca", 0.7544, 0.1169, 0.9633], ["O", 0.148, 0.687, 0.5376], ["O", 0.55, 0.9348, 0.3027], ["O", 0.2951, 0.3385, 0.8725], ["Ca", 0.4703, 0.5667, 0.9873], ["O", 0.8861, 0.2935, 0.3541], ["Ca", 0.3102, 0.6674, 0.657], ["Ca", 0.4881, 0.1052, 0.2048], ["Ca", 0.9528, 0.3534, 0.5167], ["Ca", 0.3475, 0.9547, 0.6575], ["O", 0.492, 0.5767, 0.264], ["O", 0.6011, 0.245, 0.3031], ["Ca", 0.5818, 0.7983, 0.5763], ["O", 0.0514, 0.3858, 0.6957], ["Ca", 0.8488, 0.4722, 0.3203], ["O", 0.1662, 0.007, 0.7189], ["Ca", 0.1582, 0.4695, 0.1518], ["Ca", 0.3505, 0.3337, 0.0491], ["Ca", 0.1323, 0.0966, 0.5621], ["Al", 0.6007, 0.579, 0.767], ["O", 0.3824, 0.1531, 0.0612], ["O", 0.6744, 0.5007, 0.4027], ["O", 0.1468, 0.1242, 0.3758], ["O", 0.6332, 0.7203, 0.7405], ["Ca", 0.0371, 0.6013, 0.6509], ["Ca", 0.1956, 0.8337, 0.1728], ["O", 0.3342, 0.8126, 0.7707], ["Ca", 0.4999, 0.8005, 0.854], ["Ca", 0.0531, 0.2531, 0.2824], ["Ca", 0.9912, 0.9507, 0.034]]}, "structure_after_r2scan": {"lattice_angstrom": [[11.904, -0.014, 0.05], [-0.014, 11.978, -0.336], [0.05, -0.336, 11.961]], "sites_fractional": [["Al", 0.9627, 0.3046, 0.7434], ["Ca", 0.7635, 0.5966, 0.5602], ["O", 0.0032, 0.1261, 0.1675], ["O", 0.0209, 0.543, 0.2357], ["O", 0.5233, 0.9666, 0.5475], ["Ca", 0.1761, 0.8944, 0.8686], ["Al", 0.1775, 0.3772, 0.5907], ["O", 0.1246, 0.369, 0.4531], ["O", 0.7883, 0.7022, 0.2259], ["O", 0.6033, 0.9414, 0.8443], ["O", 0.9087, 0.6355, 0.9713], ["Ca", 0.8034, 0.8639, 0.3348], ["Ca", 0.1979, 0.0993, 0.1127], ["O", 0.7387, 0.4714, 0.1333], ["O", 0.9262, 0.5324, 0.4893], ["O", 0.0946, 0.7789, 0.0318], ["Ca", 0.72, 0.6412, 0.0601], ["Ca", 0.4803, 0.0867, 0.9097], ["O", 0.2783, 0.9675, 0.4671], ["Al", 0.3399, 0.6145, 0.2624], ["O", 0.5503, 0.7277, 0.0391], ["O", 0.3083, 0.6009, 0.1174], ["Ca", 0.8174, 0.5598, 0.8176], ["Ca", 0.1031, 0.5648, 0.4087], ["Ca", 0.242, 0.1721, 0.8024], ["Ca", 0.5833, 0.4432, 0.2401], ["O", 0.49, 0.3785, 0.0817], ["O", 0.792, 0.0552, 0.3579], ["O", 0.9931, 0.8662, 0.2642], ["O", 0.6464, 0.5165, 0.9051], ["O", 0.9905, 0.9874, 0.5109], ["Ca", 0.9859, 0.0431, 0.3293], ["Ca", 0.6249, 0.346, 0.4707], ["O", 0.2555, 0.5025, 0.6162], ["O", 0.2771, 0.5055, 0.3337], ["O", 0.8802, 0.3879, 0.8376], ["Ca", 0.2999, 0.3133, 0.3764], ["Ca", 0.1314, 0.4529, 0.8606], ["Ca", 0.9997, 0.2053, 0.9941], ["Ca", 0.6003, 0.0565, 0.3913], ["O", 0.2446, 0.2869, 0.1934], ["O", 0.4156, 0.1054, 0.7298], ["O", 0.1181, 0.6388, 0.824], ["Ca", 0.7122, 0.302, 0.7235], ["Al", 0.0219, 0.7173, 0.9112], ["O", 0.9834, 0.8429, 0.8481], ["O", 0.0872, 0.0383, 0.9596], ["Al", 0.2833, 0.0497, 0.3462], ["Ca", 0.6185, 0.8956, 0.1192], ["Ca", 0.4109, 0.5498, 0.4804], ["Ca", 0.1327, 0.8444, 0.4078], ["O", 0.4432, 0.365, 0.509], ["Ca", 0.657, 0.3446, 0.9922], ["O", 0.2767, 0.9697, 0.2184], ["O", 0.445, 0.5709, 0.7986], ["Ca", 0.9688, 0.7022, 0.1647], ["Ca", 0.3931, 0.3982, 0.7053], ["Ca", 0.423, 0.8416, 0.4075], ["O", 0.0825, 0.3796, 0.0236], ["Ca", 0.7863, 0.2024, 0.2262], ["O", 0.4051, 0.1339, 0.3593], ["O", 0.6309, 0.2023, 0.8513], ["O", 0.6509, 0.4709, 0.6713], ["Ca", 0.431, 0.17, 0.5562], ["Ca", 0.9945, 0.0214, 0.7774], ["O", 0.6406, 0.1879, 0.5693], ["O", 0.2732, 0.7401, 0.3114], ["O", 0.8772, 0.6766, 0.6995], ["O", 0.0414, 0.2057, 0.8049], ["O", 0.5787, 0.075, 0.0825], ["O", 0.7903, 0.9155, 0.0227], ["O", 0.8117, 0.9728, 0.7003], ["O", 0.8166, 0.2407, 0.0376], ["O", 0.8778, 0.2475, 0.6362], ["Ca", 0.9006, 0.4308, 0.037], ["Ca", 0.6397, 0.6917, 0.3409], ["O", 0.4331, 0.728, 0.5609], ["Ca", 0.6099, 0.0591, 0.7032], ["Ca", 0.9185, 0.8241, 0.5919], ["Ca", 0.7838, 0.841, 0.8328], ["O", 0.2517, 0.2536, 0.6123], ["O", 0.7495, 0.772, 0.4922], ["Ca", 0.8244, 0.0847, 0.5501], ["Ca", 0.7242, 0.0817, 0.9634], ["O", 0.0843, 0.7247, 0.5272], ["O", 0.5941, 0.8777, 0.3077], ["O", 0.2891, 0.364, 0.8496], ["Ca", 0.4606, 0.5581, 0.002], ["O", 0.8922, 0.3186, 0.3276], ["Ca", 0.3037, 0.6676, 0.715], ["Ca", 0.4745, 0.1918, 0.1843], ["Ca", 0.9416, 0.356, 0.5002], ["Ca", 0.3504, 0.9377, 0.6565], ["O", 0.4787, 0.6081, 0.3023], ["O", 0.6118, 0.264, 0.2927], ["Ca", 0.6028, 0.8106, 0.6095], ["O", 0.0561, 0.3997, 0.6788], ["Ca", 0.8437, 0.5034, 0.3058], ["O", 0.1747, 0.0018, 0.7155], ["Ca", 0.1745, 0.4716, 0.1607], ["Ca", 0.3197, 0.3217, 0.0226], ["Ca", 0.1443, 0.0907, 0.5563], ["Al", 0.5906, 0.5628, 0.7768], ["O", 0.3228, 0.1447, 0.9847], ["O", 0.6751, 0.5151, 0.4037], ["O", 0.1605, 0.1325, 0.3662], ["O", 0.6464, 0.6976, 0.7604], ["Ca", 0.0367, 0.6003, 0.6485], ["Ca", 0.2522, 0.7958, 0.1368], ["O", 0.3411, 0.8292, 0.8088], ["Ca", 0.5093, 0.7879, 0.8707], ["Ca", 0.0675, 0.2742, 0.2745], ["Ca", 0.9723, 0.9398, 0.0676]]}, "run_times": ["r²SCAN and HSE06 on the channel's crystal in our DFT code (8 atoms): 46 s on 16 vCPUs (Intel Xeon).", "melt and quench of the insulator on the channel with PET-MAD, 10 runs (254 atoms): 912 to 3,707 s each on 16 vCPUs (AMD EPYC).", "r²SCAN relaxation of the stack in our DFT code, 10 runs (254 atoms): 466 to 1,104 s each on 16 vCPUs (AMD EPYC, Intel Xeon).", "melt, quench and vibrations of the glass with PET-MAD, on its energy's gradient, 6 runs (113 atoms): 3,764 to 3,976 s each on 4 vCPUs (AMD EPYC).", "r²SCAN relaxation of the glass in our DFT code, 6 runs (113 atoms): 104 to 402 s each on 16 vCPUs (AMD EPYC).", "levels of the glass in our DFT code, once with HSE06 and twice with dielectric-dependent PBE0, 6 runs (113 atoms): 264 to 480 s each on 16 vCPUs (AMD EPYC, Intel Xeon)."]}